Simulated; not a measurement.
{"formula": "La4SiO8", "space_group": "Pnma", "property": "band gap under pressure", "method": {"name": "r²SCAN, from cells of slightly less and more volume with the shape and atoms relaxed, at 0 K", "program": "dft", "known_error": "In our tests of r²SCAN on nine mostly stiff crystals without moments, the gap's dE/d ln V was on average 1.0 eV from the measured one and its dE/dP 7 meV per GPa, though a soft crystal's error per GPa can be many times that."}, "notes": ["The remaining notes are on the crystal's structure and ground state.", "The gap in r²SCAN is typically 20 to 30% too narrow, by our tests."], "caution": "Some of these results are doubtful; see the notes after them.", "values": {"gap_slope_with_pressure_meV_per_GPa": null, "gap_slope_with_log_volume_eV": null, "least_direct_gap_slope_with_log_volume_eV": -1.07, "hydrostatic_bulk_modulus_GPa": 114}, "structure": {"cell": {"a": 18.127, "b": 7.642, "c": 5.795}, "sites": [["La", "4c", 0.0095, 0.25, 0.0124], ["La", "4c", 0.2185, 0.25, 0.0275], ["La", "8d", 0.1053, 0.0085, 0.514], ["Si", "4c", 0.3082, 0.25, 0.4927], ["O", "4c", 0.1166, 0.25, 0.2592], ["O", "4c", 0.1246, 0.25, 0.7688], ["O", "4c", 0.3386, 0.25, 0.7605], ["O", "4c", 0.3764, 0.25, 0.3014], ["O", "8d", 0.0043, 0.5148, 0.26], ["O", "8d", 0.2409, 0.5747, 0.9328]], "relaxed_in": "r²SCAN", "starting_structure": "a guess, made by putting other elements into another crystal's structure, and relaxing or resizing it with learned potentials"}, "ground_state": {"method": "r²SCAN", "program": "dft", "energy_above_hull_meV_per_atom": 0, "band_gap_eV": 4.54, "magnetic_order": "none"}, "notes_on_the_results": {"notes": ["With 2% less and more volume (steps of 0.02 in ln V), and the shape and atoms relaxed, the pressure changes by +2.51 and −2.07 GPa, which is a bulk modulus of 114 GPa. Each 1% of volume changes a by 0.60%, b by 0.24% and c by 0.15%.", "The r²SCAN gap changes by +32 meV when squeezed and by −17 meV when stretched. Those make no single slope. The squeezed side alone gives a dE/d ln V of −1.58 eV and the stretched side −0.86, and neither counts as a result.", "The least direct gap changes by +23 meV when squeezed and by −19 meV when stretched, so its dE/d ln V is −1.07 eV and its dE/dP is 9.3 meV per GPa."]}, "run_times": {"this_property": ["r²SCAN relaxation in a fixed cell, 8 runs (52 atoms, 60 k-points): from 52 s (3 steps) to 1.9 min (7 steps) on 16 vCPUs (AMD EPYC), summing to 10 min.", "r²SCAN single point with band energies, 3 runs (52 atoms, 12 k-points, bands at 32 k-points): 34 to 39 s each on 16 vCPUs (AMD EPYC), summing to 1.9 min.", "Together these used 3.2 vCPU-hours."]}}